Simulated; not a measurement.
{"step": "AlCl* + H* → Al* + HCl*", "face": "Mo(111)", "about": "Part of a network of reactions for the thermal atomic layer deposition of Mo on itself. The slab was cut from the crystal at rev-vdW-DF2's lattice (a = 3.149 Å), and is 9.7 Å thick, with its lowest 50% of atoms held. In rev-vdW-DF2 its surface energy is 8% above that of the lowest face that was tried, (110). In rev-vdW-DF2's tests of this slab with Cl, CO and an adatom, a finer k-mesh than the energies' moved an energy of adsorption by up to 0.03 eV (1.5%), a wider cell (where the site was the same) by 0.010 eV (0.6%), and more held layers by 0.06 eV (3.7%), where the percentages are of those energies' mean size.", "method": "Plane-wave PAW DFT in our DFT code. rev-vdW-DF2 made the structures and vibrations, from starts that learned potentials proposed, and r²SCAN+rVV10, optB88-vdW and RPBE are single points on those structures. optB88-vdW is close kin to rev-vdW-DF2, so their agreement shows little, and RPBE has no dispersion, so it binds large fragments too weakly. A star marks what is adsorbed. Each fragment is alone in its cell on a clean face, where a film that grows is crowded and rough. Energies are electronic, with no zero-point energy unless they say so. The slab is Mo84, with its lowest 42 atoms held, in a cell of 1.20 nm² by 25 Å, with a dipole correction. Its k-mesh is 2×2 shifted for structures and 3×3 shifted for energies, which are extrapolated from a Gaussian smearing of 0.2 eV. Each energy had a search for lower electronic states. rev-vdW-DF2's also tested for a magnet, and the other methods have spin only where it found one. Reactants and products are each at their lowest found, and apart, from runs that aren't among those timed here.", "search": "The learned potential PET-MAD began 36 scans and 80 guesses with the bonds half made, and refined the lowest.", "known_errors": ["Against 9 binding energies of H, O and small molecules on Ru, Rh and Ir, derived from measurements, the mean absolute error was 0.33 eV (29% of the mean size) in rev-vdW-DF2, 0.49 (43%) in r²SCAN+rVV10, 0.33 (29%) in optB88-vdW and 0.29 (25%) in RPBE. In rev-vdW-DF2, all of them were too strong. RPBE's error is mostly that of NH₃ and two alkanes, which it binds too weakly or not at all. In rev-vdW-DF2, 7 differences between them of over 0.2 eV (0.61 on average) were 25% off, and 100% had the right sign. So rev-vdW-DF2 missed our pass mark (0.2 eV and 25%, with differences under 50% off and 85% right in sign). Trends between faces are barely tested. No measured case had a halogen, a precursor or a large ligand, or was on Mo or a compound.", "In all 26 whole reactions that were checked against tabulated enthalpies (of metal halides, carbonyls and RuO₄), all four methods put the way from the gaseous precursor to the film too far uphill, by a mean 1.6 to 1.9 eV a molecule (47% to 57% of the mean size). Their spread doesn't show this error, and how it's shared among the steps is unknown.", "A random 162 steps were searched again on PET-MAD alone, about three times as hard and from another seed. In rev-vdW-DF2 its top was over 0.1 eV lower (about 14% of a typical barrier) in 24, and that much higher in 11. Only 10 of the lower ones were converged saddles that lead to the products, and those were at most 0.5 eV lower.", "As a test of the program alone, VASP made r²SCAN+rVV10 single points on the same structures for 1099 steps of smaller fragments without spin. Its barriers differed from our DFT code's by a mean 0.004 eV (0.6% of their mean size), and by at most 0.03."], "outcome": "Its barrier is unknown, which doesn't show that the step is slow. The search with the potential found no path from these reactants to these products.", "notes": ["HCl* has no energy, as it relaxed to Cl* + H*."], "run_times": ["a search for a fragment's poses with the learned potential PET-MAD (86 atoms): 121 s on 16 vCPUs (AMD EPYC).", "a search for a step's saddles with the learned potential PET-MAD (87 atoms): 2,022 s on 16 vCPUs (AMD EPYC)."]}